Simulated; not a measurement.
{"formula": "SrY3Fe", "space_group": "Pm-3m", "property": "relaxed structure and formation energy", "method": {"name": "r²SCAN", "program": "dft", "known_error": "On magnetic metals in our tests, it missed measured formation enthalpies by 0.08 eV per atom and volumes by 2% on average. Its competing phases and elements may have used any of our builds. Put on one zero, their energies agreed within 0.13 meV per atom in nine of ten, but about one magnetic run in fifty ended in another state."}, "notes": ["A learned potential took the relaxation's first steps, and DFT finished it. No distortion of lower symmetry was looked for, except any that an order of spins or orbitals brings, so the crystal may be unstable against one.", "The hull is built from a list of measured and predicted phases of these elements, in the same method. Most of those were relaxed by a learned potential and then loosely by DFT, which in a few left the potential's cell as it was.", "In our tests the cohesive energies of 22 transition metals missed by 0.4 eV per atom on average, and a compound carries its elements' errors in proportion.", "The states at the Fermi level are averaged over about 0.1 eV.", "Our list of phases has no other structure of this formula, so none was compared.", "r²SCAN puts the magnetic metals Cr, Fe and Co too low in energy beside many of their compounds, so one that has been made can seem unstable, most of all where that element is among its competing phases. In our tests, the formation energies of CoSb, Co₂P, Zr₂Co, HfCo₂, FeGe, FeSi and Cr₃Si lay about 0.1 to 0.2 eV per atom above measured ones, but those of Pt's alloys with Cr or Fe (CrPt₃, FePt, FePt₃ and Fe₃Pt) lay about as far below.", "r²SCAN can give a metal moments that are too large, or that the real one lacks, and can choose the wrong order."], "values": {"formation_energy_eV_per_atom": 0.186, "energy_above_hull_meV_per_atom": 190, "cohesive_energy_eV_per_atom": 3.58, "band_gap_eV": 0.0, "states_at_fermi_level_per_eV_per_atom": 0.74, "unenhanced_sommerfeld_coefficient_mJ_per_K2_per_mol_of_atoms": 1.75, "density_g_per_cm3": 4.17, "volume_Å3_per_atom": 32.69, "magnetic_order": "ferrimagnetic", "kind_of_order_is_decided_in_this_method": true, "net_moment_μB_per_formula_unit": 0.12, "dimensions_of_bonding": 3, "is_polar": false, "nearest_neighbours_Å": {"Y–Fe": 2.73, "Sr–Y": 3.87}, "neighbours": {"Sr": "12 Y at 3.87 Å [cuboctahedron]", "Y": "2 Fe at 2.73 Å (180° apart), 4 Sr at 3.87 Å and 8 Y at 3.87 Å", "Fe": "6 Y at 2.73 Å [octahedron]"}, "lowest_mixture_of_other_formulas": [{"formula": "Y", "share_of_atoms": 0.548}, {"formula": "Y6Fe23", "space_group": "Fm-3m", "share_of_atoms": 0.252, "formation_energy_eV_per_atom": -0.017, "structure_is_from": "the Materials Project"}, {"formula": "Sr", "share_of_atoms": 0.2}], "energy_above_that_mixture_meV_per_atom": 190}, "structure": {"cell": {"a": 5.468}, "sites": [["Sr", "1a", 0, 0, 0], ["Y", "3c", 0, 0.5, 0.5], ["Fe", "1b", 0.5, 0.5, 0.5]], "relaxed_in": "r²SCAN", "before_relaxation": {"source": "a calculated one from the Alexandria database", "space_group": "Pm-3m", "cell": {"a": 5.397}, "sites": [["Sr", "1a", 0, 0, 0], ["Y", "3c", 0, 0.5, 0.5], ["Fe", "1b", 0.5, 0.5, 0.5]]}}, "notes_on_the_results": {"notes": ["The formation energy is relative to fcc Sr (ferromagnetic in r²SCAN, unlike the real metal; the moments lower that metal by about 8 meV per Sr atom), hcp Y (ferromagnetic in r²SCAN, unlike the real metal; the moments lower that metal by about 40 meV per Y atom) and ferromagnetic bcc Fe."]}, "run_times": {"relaxation_and_ground_state": ["The learned potential PET-OMat, first guess at the structure, which DFT may not use (5 atoms): 9 s on 4 vCPUs (AMD EPYC).", "r²SCAN single point, 14 runs: from 8 s (5 atoms, 7×7×7 k-mesh, light settings) to 45 s (10 atoms, 216 k-points, spin-polarised, light settings) on 4 vCPUs (Intel Xeon), summing to 4.4 min.", "r²SCAN single point, 4 runs (spin-polarised): from 8 s (10 atoms, 250 k-points, light settings) to 48 s (20 atoms, 256 k-points) on 16 vCPUs, summing to 1.7 min.", "r²SCAN relaxation (5 atoms, 256 k-points, spin-polarised, 4 steps): 17 s on 4 vCPUs (Intel Xeon).", "r²SCAN relaxation, 2 runs (spin-polarised): 19 s (10 atoms, 128 k-points, 5 steps) and 21 s (20 atoms, 64 k-points, 4 steps) on 16 vCPUs (AMD EPYC).", "r²SCAN single point with band energies (5 atoms, 1,024 k-points, bands at 68 k-points, spin-polarised): 31 s on 4 vCPUs (Intel Xeon).", "Together these used 59 vCPU-minutes."]}}